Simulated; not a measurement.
{"formula": "ZnAl2O4", "space_group": "Fd-3m", "property": "the elastic constants, and the bulk, shear and Young's moduli", "method": {"name": "small strains, starting from the crystal as relaxed in r²SCAN+D4", "program": "our DFT code", "run_in": "r²SCAN+D4", "as_run": ["Our DFT code strained the relaxed crystal, in r²SCAN+D4."], "in_general": "The cell is strained slightly along each independent direction, its atoms are relaxed, and the elastic constants are read from the stresses, in the ground state's own method and magnetic order. The moduli are Hill's means for a dense polycrystal at 0 K. They say how a perfect crystal gives at first, and nothing of when it yields or breaks. Our DFT code, VASP or ABINIT gives the forces and stresses, and our own scripts fit the constants to them. Outside our DFT code they also relax the atoms, and they correct VASP's stress for its cutoff."}, "notes": ["Our DFT code strained the relaxed crystal, in r²SCAN+D4."], "values": {"bulk_modulus_in_GPa": 216, "shear_modulus_in_GPa": 111, "Young's_modulus_in_GPa": 283}, "structure": {"origin_choice": 2, "cell": {"a": 8.058}, "sites": [["Zn", "8a", 0.125, 0.125, 0.125], ["Al", "16d", 0.5, 0.5, 0.5], ["O", "32e", 0.2641, 0.2641, 0.2641]], "relaxed_in": "r²SCAN+D4", "starting_structure": "a measured one from the Crystallography Open Database"}, "notes_on_the_results": {"notes": ["Elastic constants in GPa (atoms relaxed under strains of about 1%): C₁₁ = 309, C₁₂ = 169, C₄₄ = 150.", "A polycrystal, by Hill's mean: bulk modulus 216 GPa, shear modulus 111 GPa, Young's modulus 283 GPa, Poisson's ratio 0.28.", "A scan of these strained cells with the program dftd4 found no sharp step in D4."]}, "run_times": {"this_calculation": ["Our DFT code, r²SCAN+D4 relaxation in a fixed cell for the elastic constants, 3 runs (14 atoms, 5×5×5 k-mesh): from 4 s (1 step) to 36 s (5 steps) on 4 vCPUs (AMD EPYC), summing to 73 s.", "dftd4, D4 dispersion coefficients under strain (14 atoms): 1 s on 4 vCPUs (AMD EPYC).", "Together these used 4.9 vCPU-minutes."]}}